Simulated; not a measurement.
{"formula": "Gd3AmS6", "space_group": "P2_1/m", "property": "magnetic ordering temperature, exchange couplings and magnons", "method": {"name": "r²SCAN fit to collinear orders' energies, with a classical Monte Carlo", "program": "The DFT code and UppASD 6.0.2", "known_error": "Our tests had too few crystals with such spins to give its error."}, "notes": ["These values belong to the calculated collinear order, which may well not be the real one, and another order would have others.", "The couplings are from the energies of collinear orders, with the relaxed crystal held. 32 runs were made, in cells of up to 40 atoms. The k-meshes have 20 to 48 points.", "The Curie–Weiss temperature is much rougher than an ordering temperature, and can have the wrong sign where couplings compete.", "The model leaves out the spins' dipolar energy, which matters where they order at a few kelvin.", "An element's sites are numbered as they come in the structure.", "The remaining notes are on the crystal's structure and ground state.", "Nearly all the compounds of Am from which the hull is built are copies of like elements' compounds, so a missing competing phase is likelier than usual.", "A partly filled 5f shell has several states in r²SCAN, and a calculation can end in one that is up to 0.1 eV per atom above the lowest, with another gap and another ranking of the magnetic orders. In our tests against measurement, r²SCAN bound trivalent americium too weakly, by about 0.8 eV for each Am atom, and tetravalent by 0.4. So it can make americium divalent where it really isn't.", "The ground state's moments on americium are the spins alone, without the orbital moments that spin–orbit coupling brings. In trivalent americium, the usual kind, the orbital moment cancels the spin, so americium may really have no moment.", "r²SCAN puts the filled 5f levels of americium too high and the empty ones too low, so the real gap may be much wider than r²SCAN's.", "r²SCAN can choose the wrong magnetic order, or give one to a crystal that really has none."], "caution": "Some of these results are doubtful; see the notes after them.", "values": {"curie_temperature_K": null}, "structure": {"cell": {"a": 11.16, "b": 4.016, "c": 11.377, "beta": 108.38}, "sites": [["Gd", "2e", 0.0651, 0.25, 0.1679], ["Gd", "2e", 0.3398, 0.25, 0.917], ["Gd", "2e", 0.8197, 0.25, 0.4949], ["Am", "2e", 0.4523, 0.25, 0.3137], ["S", "2e", 0.0232, 0.25, 0.3884], ["S", "2e", 0.1009, 0.25, 0.9365], ["S", "2e", 0.384, 0.25, 0.5405], ["S", "2e", 0.5816, 0.25, 0.9018], ["S", "2e", 0.693, 0.25, 0.2479], ["S", "2e", 0.7575, 0.25, 0.7232]], "relaxed_in": "r²SCAN", "starting_structure": "a guess, made by putting other elements into another crystal's structure, with its cell estimated from like compounds, by learned potentials and a fit to DFT's volumes"}, "ground_state": {"method": "r²SCAN", "program": "dft", "energy_above_hull_meV_per_atom": 26, "magnetic_order": "ferrimagnetic", "kind_of_order_is_decided_in_this_method": false}, "notes_on_the_results": {"notes": ["Because of the f moments of Am, none of the figures below is given as a value.", "They are fitted to E = −Σ J e·e over pairs of unit vectors, so a positive J favours parallel spins. There are 21 couplings, out to 5.9 Å, which take in those of longer bonds. Of the couplings, 10 are too small to tell from none, and taken as none. The model lacks a coupling between spins two steps apart along a row of neighbours, at 8.0 Å, which no order in a merely doubled cell can show. The fit misses the energies by 0.32 meV per spin, where those energies span 11 meV per spin. So large a misfit could hide weak couplings that matter, so the results are rough. The spins are Gd1 7.0, Gd2 7.0, Gd3 7.0 and Am 6.0 μB, by the orders' net moments. Spin–orbit coupling is left out, and the functional describes the f moments of Am badly, so what follows may be far from the truth.", "The chief couplings in meV, each with the first atom's number of such neighbours and how their spins lie: Gd3–Am +2.7 (1 at 3.97 Å, parallel), +0.34 (2 at 4.71 Å, parallel), −0.8 (2 at 5.64 Å, parallel); Gd2–Gd2 −3.8 (2 at 4.02 Å, parallel); Am–Am +9.7 (2 at 4.02 Å, parallel), +19.3 (2 at 4.50 Å, parallel); Gd1–Gd3 −0.49 (2 at 4.16 Å, half opposed); Gd2–Am −1.1 (1 at 4.29 Å, opposed); Gd3–Gd3 −1.2 (2 at 4.47 Å, parallel); Gd1–Gd2 +0.9 (1 at 4.80 Å, half opposed); Gd1–Am +0.6 (2 at 5.75 Å, half opposed).", "All of one atom's couplings add up to: Gd1 0.00, Gd2 −6.49, Gd3 −0.69, Am +60.9 meV. In such a sum each counts as positive where it favours this order. In the model, parallel spins lie 0.31 meV per spin above this order, with the structure held.", "Cooled in UppASD, the model ends in a spiral or canted state, 2.5 meV per spin below this order. That gain is 26.9% of the cooled state's energy. In that state the Gd2–Gd2 pairs at 4.02 Å that are parallel in this order have a mean cosine of −0.99, and the Gd3–Gd3 pairs at 4.47 Å that are parallel in this order have a mean cosine of −1.00.", "In a classical Monte Carlo (UppASD) the cooled state orders at 18 K, against 225 K in mean field. That state isn't the collinear order that was calculated. In one direction its order has next to no stiffness, since its layers or chains are hardly coupled or since couplings cancel, and a lone layer or chain of such spins never quite orders. So the Monte Carlo's figure is only an estimate: the temperature at which the order spreads across the finite sample that was simulated, or across one of its layers. Whether and where the real crystal orders would depend on its anisotropy and on quantum fluctuations, which are left out. The Curie–Weiss temperature is +37 K for these classical spins. In a ferrimagnet the Curie–Weiss temperature describes only the susceptibility far above the transition, and says little about the transition itself.", "With the same couplings, quantum spins that all had one S would have mean-field and Curie–Weiss temperatures (S + 1)/S times as large as these classical ones. But the model's moments differ in size, and if the real spins do too, no such factor holds.", "The remaining notes are on the crystal's structure and ground state.", "The magnetic order is undecided, since the lowest states are too close to rank with confidence."]}, "run_times": {"this_property": ["r²SCAN single point, 32 runs (spin-polarised): from 30 s (20 atoms, 48 k-points) to 28 min (40 atoms, 24 k-points) on 16 vCPUs, summing to 2.4 h.", "UppASD, classical Heisenberg Monte Carlo temperature scan with the model's ground state (8 spins and 30 couplings per cell, supercells of some thousands of spins): 40 s on 16 vCPUs (AMD EPYC).", "Together these used 38 vCPU-hours."]}}